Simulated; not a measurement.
{"formula": "LiTi2O4", "space_group": "Fd-3m", "property": "relaxed structure and ground state", "method": {"name": "BLYP", "program": "dft", "in_general": "The crystal is relaxed with density functional theory in a plane-wave PAW code, using BLYP, a GGA functional, with spin. DFT starts from a learned potential's guess (PET-MAD or PET-OMat) where that lies near the starting structure, and from the starting structure too where the guess goes far. A few collinear magnetic orders are tried wherever a moment survives, and the relaxation keeps the starting symmetry unless such an order lowers it. All this is at 0 K, for perfectly ordered crystals, without zero-point energy, spin–orbit coupling, a Hubbard U or long-range dispersion forces."}, "values": {"volume_Å3_per_atom": 11.05, "density_g_per_cm3": 3.58, "formation_energy_eV_per_atom": -3.001, "band_gap_eV": 0.0, "magnetic_order": "none"}, "structure": {"origin_choice": 2, "cell": {"a": 8.521}, "sites": [["Li", "8a", 0.125, 0.125, 0.125], ["Ti", "16d", 0.5, 0.5, 0.5], ["O", "32e", 0.2629, 0.2629, 0.2629]], "relaxed_in": "BLYP", "starting_structure": "a measured one from the Crystallography Open Database", "before_relaxation": {"space_group": "Fd-3m", "origin_choice": 2, "cell": {"a": 8.391}, "sites": [["Li", "8a", 0.125, 0.125, 0.125], ["Ti", "16d", 0.5, 0.5, 0.5], ["O", "32e", 0.265, 0.265, 0.265]]}}, "measured": ["Measured at an unlisted temperature: a = 8.391 Å (Deschanvres et al., Materials Research Bulletin, 1971; COD 1001100). The relaxed volume is 4.7% larger. In the measured cell, the relaxed fractional coordinates put every atom within 0.04 Å of its measured place."], "notes_on_the_results": {"notes": ["Relaxed LiTi₂O₄: space group Fd-3m, 14 atoms in the primitive cell, 11.05 Å³ per atom, 3.58 g/cm³", "Neighbours: Li has 4 O at 2.03 Å [LiO₄ tetrahedron]. Ti has 6 O at 2.03 Å [TiO₆ octahedron, angles 84 to 96°]. O has 3 Ti at 2.03 Å and 1 Li at 2.03 Å. The shortest Ti–Ti distance is 3.01 Å, Li–Ti 3.53 Å and Li–Li 3.69 Å.", "Formation energy: −3.001 eV per atom, from bcc Li (space group Im-3m), hcp Ti (space group P6_3/mmc) and O₂ molecules.", "Magnetism: no moments. No lower state came from starting with parallel or opposed spins. The first, coarse run had moments, which died in the relaxation.", "Band gap (BLYP): none, so it is a metal. The density of states at the Fermi level, averaged over about 0.1 eV, is 0.48 per eV per atom."]}, "run_times": {"this_calculation": ["BLYP single point, 10 runs: from 3 s (14 atoms, 5×5×5 k-mesh, light settings) to 11 s (28 atoms, 64 k-points, spin-polarised, light settings) on 4 vCPUs (AMD EPYC), summing to 53 s.", "BLYP relaxation, 2 runs (14 atoms, 7×7×7 k-mesh, spin-polarised, 6 steps): 6 to 7 s each on 16 vCPUs (AMD EPYC).", "BLYP single point with band energies (14 atoms, 7×7×7 k-mesh, bands at 68 k-points): 7 s on 4 vCPUs (AMD EPYC).", "Together these used 7.5 vCPU-minutes."]}}